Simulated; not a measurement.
{"formula": "ScRh3C", "space_group": "Pm-3m", "property": "relaxed structure and formation energy", "method": {"name": "r²SCAN", "program": "dft", "known_error": "On alloys and other crystals with few anions or none in our tests, it missed measured formation enthalpies by 0.05 eV per atom and volumes by 1.5% on average."}, "notes": ["A learned potential took the relaxation's first steps, and DFT finished it. No distortion of lower symmetry was looked for, except any that an order of spins or orbitals brings, so the crystal may be unstable against one.", "The hull is built from a list of measured and predicted phases of these elements, in the same method. Most of those were relaxed by a learned potential and then loosely by DFT, which in a few left the potential's cell as it was.", "In our tests the cohesive energies of 22 transition metals missed by 0.4 eV per atom on average, and a compound carries its elements' errors in proportion.", "The states at the Fermi level are averaged over about 0.1 eV.", "Our list of phases has no other structure of this formula, so none was compared."], "values": {"formation_energy_eV_per_atom": -0.549, "energy_above_hull_meV_per_atom": 75, "cohesive_energy_eV_per_atom": 6.14, "band_gap_eV": 0.0, "states_at_fermi_level_per_eV_per_atom": 0.09, "unenhanced_sommerfeld_coefficient_mJ_per_K2_per_mol_of_atoms": 0.21, "density_g_per_cm3": 9.01, "volume_Å3_per_atom": 13.48, "magnetic_order": "none", "dimensions_of_bonding": 3, "is_polar": false, "nearest_neighbours_Å": {"Rh–C": 2.03, "Sc–Rh": 2.88}, "neighbours": {"Sc": "12 Rh at 2.88 Å [cuboctahedron]", "Rh": "2 C at 2.03 Å (180° apart), 4 Sc at 2.88 Å and 8 Rh at 2.88 Å", "C": "6 Rh at 2.03 Å [CRh₆ octahedron]"}, "lowest_mixture_of_other_formulas": [{"formula": "Sc2Rh6C", "space_group": "Fm-3m", "share_of_atoms": 0.9, "formation_energy_eV_per_atom": -0.693, "structure_is_from": "Alexandria"}, {"formula": "C", "share_of_atoms": 0.1}], "energy_above_that_mixture_meV_per_atom": 75}, "structure": {"cell": {"a": 4.069}, "sites": [["Sc", "1a", 0, 0, 0], ["Rh", "3c", 0, 0.5, 0.5], ["C", "1b", 0.5, 0.5, 0.5]], "relaxed_in": "r²SCAN", "before_relaxation": {"source": "a calculated one from the Materials Project", "space_group": "Pm-3m", "cell": {"a": 4.075}, "sites": [["Sc", "1a", 0, 0, 0], ["Rh", "3c", 0, 0.5, 0.5], ["C", "1b", 0.5, 0.5, 0.5]]}}, "notes_on_the_results": {"notes": ["The formation energy is relative to hcp Sc (ferromagnetic in r²SCAN, unlike the real metal; the moments lower it by about 40 meV per atom), fcc Rh and graphite.", "The relaxed crystal is itself among the listed phases, one from the Materials Project, and the Materials Project or the COD lists a sample in its space group.", "No lower state came from starting with parallel spins.", "It has no gap, as the valence and conduction bands overlap, by at least 0.39 eV."]}, "run_times": {"relaxation_and_ground_state": ["r²SCAN single point, 5 runs (5 atoms): from 1 s (500 k-points, light settings) to 5 s (500 k-points, spin-polarised, light settings) on 4 vCPUs (AMD EPYC), summing to 13 s.", "r²SCAN relaxation (5 atoms, 9×9×9 k-mesh, 4 steps): 5 s on 4 vCPUs (AMD EPYC).", "r²SCAN single point with band energies, 3 runs (5 atoms, 686 k-points): from 3 s (bands at 140 k-points) to 7 s (bands at 385 k-points) on 4 vCPUs, summing to 14 s.", "Together these used 2.1 vCPU-minutes."]}}